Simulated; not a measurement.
{"formula": "Fe2CoPt2", "space_group": "C2/m", "property": "magnetocrystalline anisotropy and orbital moments", "method": {"name": "r²SCAN with spin–orbit coupling, in the projected form, by second variation, summed by tetrahedra, without the spins' canting", "program": "dft", "known_error": "On 20 ferromagnetic metals in our tests, given their measured structures and orders, it had the measured easy direction for 16 and the anisotropy constant within a factor of two for 10, but another order can reverse its sign. r²SCAN has no unique form for spins that can tilt. On 60 random magnets with small cells, in the DFT code but with smearing, older PAW data and coarser k-meshes, the spin–orbit part in its multicollinear form, which we trust less, differed from the projected form's by a median of 21%, and had the other sign for 6."}, "notes": ["The anisotropy field is 2K/M, the magnetic hardness is √(K/μ₀M²), and the bound on the energy product is for a coercivity as large as that field.", "With so heavy an element, second variation can be a third off a self-consistent result.", "The anisotropy is for 0 K, and includes the dipolar energy. We haven't tested the orbital moments against measurements.", "The remaining notes are on the crystal's structure and ground state.", "r²SCAN puts the magnetic metals Cr, Fe and Co too low in energy beside many of their compounds, so one that has been made can seem unstable, most of all where that element is among its competing phases.", "r²SCAN can give a metal moments that are too large, or that the real one lacks, and can choose the wrong order."], "structure": {"cell": {"a": 8.388, "b": 3.705, "c": 5.931, "beta": 133.3}, "sites": [["Fe", "4i", 0.4071, 0, 0.199], ["Co", "2a", 0, 0, 0], ["Pt", "4i", 0.2045, 0, 0.6151]], "relaxed_in": "r²SCAN", "starting_structure": "a calculated one from the Alexandria database"}, "values": {"anisotropy_constant_MJ_per_m3": 4.24, "anisotropy_energy_meV_per_magnetic_atom": 0.59, "easy_axis": "[0.81 0 1]", "hard_axis": "[1 0 −3]", "direction_is_clear_of_the_k_point_error": true, "anisotropy_field_T": 7.0, "magnetic_hardness_parameter": 1.51, "bound_on_the_energy_product_kJ_per_m3": 464, "spin_magnetisation_T": 1.53, "orbital_moments_μB": {"spins along [0.81 0 1]": {"Fe": 0.078, "Co": 0.077, "Pt": 0.086}, "spins along b": {"Fe": 0.082, "Co": 0.067, "Pt": 0.078}}}, "ground_state": {"method": "r²SCAN", "program": "dft", "energy_above_hull_meV_per_atom": 72, "magnetic_order": "ferromagnetic"}, "notes_on_the_results": {"notes": ["Spin–orbit coupling is added to the collinear state by second variation. In r²SCAN the spin moments within atomic spheres are Fe 3.23, Co 2.01, Pt 0.37 μB. The magnetic atoms are taken to be those of Fe and Co.", "The easiest direction is [0.81 0 1]. Spins along b cost 0.59 meV per magnetic atom more, and along [1 0 −3], the hardest, 0.94. The barrier between the first two is K = 4.24 MJ/m³, to within about 0.09 from the k-points and how they are summed.", "In meV per magnetic atom, the energy along b less that along [0.81 0 1] is made of +0.61 from spin–orbit coupling in second variation with smearing, +0.00 from removing the smearing and −0.01 from the dipolar fields between the atoms (without a sample's shape). Half the change in each element's spin–orbit energy is Fe −0.06, Co +0.07, Pt +0.60. That splits what two elements cause together equally between them, and would add up to the first part if second order were exact.", "Orbital moments are means over a site's atoms, projected on orthogonalised (Löwdin) atomic orbitals, in second variation, and positive where parallel to the atom's spin.", "The dipolar part is summed over the spin density of the run without spin–orbit coupling. It leaves out each atom's field on itself, taking an atom to be all the points that lie nearest to it.", "In its projected form, r²SCAN sees the spin density only along the direction that is being tested, so a tilt of the spins away from that direction has no exchange field. Symmetry lets the spins cant when they lie along some of these directions. The projected form leaves out the energy of that canting, which can exceed the whole anisotropy, and reverse its sign.", "The finest k-mesh has 16,200 points. The directions' energies are summed on it by tetrahedra, which have no smearing but converge more slowly with the k-mesh. The density, the spin and orbital moments and the elements' shares have a Gaussian smearing of 0.1 eV. The PAW data and the cutoff, of 627 eV, are the defaults of the DFT code."]}, "run_times": {"this_property": ["r²SCAN single point (5 atoms, 600 k-points, spin-polarised): 22 s on 4 vCPUs (Intel Xeon).", "NumPy and SciPy, dipolar sum over the spin density: 2 s on 4 vCPUs (Intel Xeon).", "r²SCAN single point with force-theorem magnetic anisotropy, continued from the converged state, 2 runs (5 atoms, 600 k-points, spin-polarised): 3.0 min (4,800-point k-mesh for the non-self-consistent bands) and 7.2 min (16,200-point k-mesh for the non-self-consistent bands) on 4 vCPUs (Intel Xeon).", "Together these used 42 vCPU-minutes."]}}